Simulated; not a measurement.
{"formula": "Li2S", "space_group": "Fm-3m", "property": "relaxed structure and ground state", "method": {"name": "RPBE", "program": "dft", "in_general": "The crystal is relaxed with density functional theory in a plane-wave PAW code, using RPBE, a GGA functional, with spin. DFT starts from a learned potential's guess (PET-MAD or PET-OMat) where that lies near the starting structure, and from the starting structure too where the guess goes far. A few collinear magnetic orders are tried wherever a moment survives, and the relaxation keeps the starting symmetry unless such an order lowers it. All this is at 0 K, for perfectly ordered crystals, without zero-point energy, spin–orbit coupling, a Hubbard U or long-range dispersion forces."}, "values": {"volume_Å3_per_atom": 16.13, "density_g_per_cm3": 1.58, "formation_energy_eV_per_atom": -1.302, "band_gap_eV": 3.58, "least_direct_gap_eV": 4.22, "magnetic_order": "none"}, "structure": {"cell": {"a": 5.784}, "sites": [["Li", "8c", 0.25, 0.25, 0.25], ["S", "4a", 0, 0, 0]], "relaxed_in": "RPBE", "starting_structure": "a measured one from the Crystallography Open Database", "before_relaxation": {"space_group": "Fm-3m", "cell": {"a": 5.723}, "sites": [["Li", "8c", 0.25, 0.25, 0.25], ["S", "4a", 0, 0, 0]]}}, "measured": ["Measured at an unlisted temperature: a = 5.723 Å (Solid State Ionics, Proc. Symp. A2 Int. Conf. Adv. Mater. 1991, 325, 1992; COD 1539542). The relaxed volume is 3.2% larger."], "notes_on_the_results": {"notes": ["Relaxed Li₂S: space group Fm-3m, 3 atoms in the primitive cell, 16.13 Å³ per atom, 1.58 g/cm³", "Neighbours: Li has 4 S at 2.50 Å [LiS₄ tetrahedron]. S has 8 Li at 2.50 Å [SLi₈ cube]. The shortest Li–Li distance is 2.89 Å.", "Formation energy: −1.302 eV per atom, from bcc Li (space group Im-3m) and orthorhombic S₈ (space group Fddd).", "Magnetism: no moments survive from a start with parallel spins.", "Band gap (RPBE): 3.58 eV, indirect, from Γ to X. The least direct gap is 4.22 eV, at Γ."]}, "run_times": {"this_calculation": ["RPBE single point, 2 runs (3 atoms): 3 s (6×6×6 k-mesh, spin-polarised) and 6 s (9×9×9 k-mesh) on 4 vCPUs (Intel Xeon).", "RPBE relaxation (3 atoms, 6×6×6 k-mesh, 4 steps): 4 s on 4 vCPUs (Intel Xeon).", "RPBE single point with band energies, 2 runs (3 atoms, 6×6×6 k-mesh): 3 s (bands at 46 k-points) and 7 s (bands at 6 k-points) on 4 vCPUs (Intel Xeon).", "Together these used 92 vCPU-seconds."]}}